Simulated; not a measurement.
{"formula": "Zr2Ni3AuAl2", "space_group": "P3m1", "property": "Mössbauer parameters", "of": {"nucleus": "197Au"}, "method": {"name": "r²SCAN", "program": "dft", "known_error": "Those of linear gold(I) were 11 to 38% too small, and those of square-planar gold(III) up to 1.9 mm/s off, most of all where the measured one is near zero."}, "notes": ["Spin–orbit coupling is left out, which can move the gradients at and beside Au. In our tests it moved some heavy elements' by next to nothing, and Bi's in Bi₂Se₃ by over half.", "The line was fitted to shifts from −1.47 to +2.45 mm/s, so one outside that range may be further off."], "structure": {"cell": {"a": 4.16, "c": 8.247}, "sites": [["Zr", "1a", 0, 0, 0], ["Zr", "1b", "1/3", "2/3", 0.4712], ["Ni", "1a", 0, 0, 0.3144], ["Ni", "1a", 0, 0, 0.643], ["Ni", "1b", "1/3", "2/3", 0.1537], ["Au", "1b", "1/3", "2/3", 0.8202], ["Al", "1c", "2/3", "1/3", 0.2389], ["Al", "1c", "2/3", "1/3", 0.7002]], "relaxed_in": "r²SCAN", "starting_structure": "a calculated one from the Open Quantum Materials Database"}, "values": {"sites": {"Au": {"isomer_shift_mm_per_s": null, "quadrupole_splitting_mm_per_s": -1.32, "Vzz_1e21_V_per_m2": -12.4, "asymmetry": 0, "Vzz_axis": "along c (along its bonds to Ni and Zr)"}}}, "ground_state": {"method": "r²SCAN", "program": "dft", "energy_above_hull_meV_per_atom": 6, "magnetic_order": "none"}, "notes_on_the_results": {"notes": ["The parameters are for atoms at rest. Velocities are for the γ ray of 77.3 keV. The splitting has the sign of eQVzz, for the ground level's tabulated quadrupole moment Q of +547 mb (Stone, IAEA, INDC(NDS)-0833, 2021).", "At Au the isomer shift comes out as +5.26 mm/s.", "By Löwdin's projections in the DFT code, Au's d orbitals hold 9.49 electrons, and dxy + dx²−y² − (dxz + dyz)/2 − dz² is 0.00, with z along the axis of Vzz. These counts move charge from anions to cations, so they compare only between sites with like neighbours, and to about 0.03 electron. A positive imbalance makes Vzz more positive, but uneven p orbitals, which aren't counted, often outweigh it.", "The isomer shift is against a source in Pt, from the density at the nucleus by a straight line that is fitted to the measured shifts of 12 sites. It misses those by nearly a fifth of their range, so the shift isn't given as a value."]}, "run_times": {"this_property": ["r²SCAN single point with electric field gradients (8 atoms, 4,000 k-points): 2.8 min on 4 vCPUs (Intel Xeon).", "r²SCAN single point with electric field gradients on a coarser k-mesh as a check (8 atoms, 1,800 k-points): 87 s on 4 vCPUs (Intel Xeon).", "r²SCAN single point (8 atoms, 882 k-points): 41 s on 4 vCPUs (AMD EPYC).", "Together these used 20 vCPU-minutes."]}}